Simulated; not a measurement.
{"formula": "LiBaPO4", "space_group": "P31c", "property": "Seebeck coefficient against doping and temperature", "of": {"carriers": "holes"}, "method": {"name": "Boltzmann equation at a constant relaxation time, on r²SCAN's bands with spin–orbit coupling", "program": "The DFT code and BoltzTraP2 26.3.1", "known_error": "In our only tests with gaps over 1 eV in r²SCAN, on three oxides and TiCoSb, whose gaps reach 2.2 eV, it fell short of all 14 measured coefficients, typically by a third. Our checks add no k-points between the lines that a note describes, so a value can occasionally be off by several times what they show, above all where many bands cross near an edge, as in a supercell."}, "notes": ["Each mass is that of one parabolic band with as many holes and the same conductivity or Seebeck coefficient.", "The values without an axis are for grains of all orientations side by side.", "While one sign of carrier conducts, the coefficient depends on how the relaxation time changes with energy, and not on its length. The second set of values has scattering in proportion to the density of states, which in doped crystals missed measurements by more, nearly always falling short, and sometimes had the wrong sign.", "Doping only moves the Fermi level in the static crystal's bands, which is crude at 10²¹ per cm³. Phonon drag and polarons are left out, and whether the crystal can be so doped or so heated isn't calculated.", "The remaining notes are on the crystal's structure and ground state.", "The gap in r²SCAN is typically 20 to 30% too narrow, by our tests."], "caution": "Some of these results are doubtful; see the notes after them.", "values": {"net_doping_per_cm3": [1e+18, 1e+19, 1e+20, 1e+21], "seebeck_coefficient_microvolt_per_K": {"300 K": [676, 478, 287, 128], "600 K": [785, 586, 389, 201], "900 K": [836, 637, 439, 244]}, "seebeck_coefficient_with_scattering_by_density_of_states_microvolt_per_K": {"300 K": [580, 382, 195, 54], "600 K": [698, 500, 304, 122], "900 K": [764, 566, 368, 176]}, "seebeck_coefficient_by_axis_microvolt_per_K": {"a": {"300 K": [669, 471, 280, 117], "600 K": [771, 572, 375, 186], "900 K": [825, 627, 429, 235]}, "c": {"300 K": [681, 483, 292, 135], "600 K": [793, 594, 397, 209], "900 K": [841, 642, 444, 249]}}, "conductivity_over_relaxation_time_1e18_per_ohm_m_s": {"300 K": [0.0097, 0.097, 0.95, 8.1], "600 K": [0.0064, 0.064, 0.63, 5.7], "900 K": [0.0043, 0.043, 0.43, 4.0]}, "conductivity_over_relaxation_time_by_axis_1e18_per_ohm_m_s": {"a": {"300 K": [0.0059, 0.059, 0.57, 4.7], "600 K": [0.0036, 0.036, 0.35, 3.0], "900 K": [0.0023, 0.023, 0.23, 2.1]}, "c": {"300 K": [0.017, 0.17, 1.7, 15], "600 K": [0.012, 0.12, 1.2, 11], "900 K": [0.0085, 0.084, 0.84, 7.8]}}, "fermi_level_below_the_valence_band_top_eV": {"300 K": [-0.13, -0.07, -0.01, 0.08], "600 K": [-0.34, -0.22, -0.1, 0.03], "900 K": [-0.59, -0.41, -0.23, -0.04]}, "conductivity_mass_in_electron_masses": {"300 K": [2.9, 2.9, 3.0, 3.5], "600 K": [4.4, 4.4, 4.5, 5.0], "900 K": [6.5, 6.5, 6.6, 7.1]}, "seebeck_mass_in_electron_masses": {"300 K": [4.1, 4.1, 4.3, 4.9], "600 K": [4.8, 4.8, 4.8, 4.8], "900 K": [4.7, 4.7, 4.7, 4.6]}, "highest_power_factor_over_relaxation_time_1e10_W_per_m_K2_s": {"300 K": 13, "600 K": 23, "900 K": 24}, "doping_at_that_power_factor_per_cm3": {"300 K": 9e+20, "600 K": 1e+21, "900 K": 1e+21}, "seebeck_coefficient_at_that_power_factor_microvolt_per_K": {"300 K": 134, "600 K": 201, "900 K": 244}, "gap_of_these_bands_eV": 5.22}, "structure": {"cell": {"a": 5.116, "c": 8.692}, "sites": [["Li", "2b", "1/3", "2/3", 0], ["Ba", "2a", 0, 0, 0.1923], ["P", "2b", "1/3", "2/3", 0.3956], ["O", "2b", "1/3", "2/3", 0.2175], ["O", "6c", 0.0519, 0.3757, 0.4505]], "relaxed_in": "r²SCAN", "starting_structure": "a calculated one from the Open Quantum Materials Database"}, "ground_state": {"method": "r²SCAN", "program": "dft", "energy_above_hull_meV_per_atom": 7, "magnetic_order": "none"}, "notes_on_the_results": {"notes": ["The bands have a gap of 5.22 eV, against a gap of 5.24 eV without spin–orbit coupling.", "Within 0.3 eV of their top, the valence bands have maxima at Γ (one valley), at Γ (one valley, 0.03 eV lower), at a point near k = (0.65, −0.32, 0.06) (2 valleys, shared by 2 bands, 0.24 eV lower) and at L (2 valleys, 0.25 eV lower). Here k is in the reciprocal axes of the conventional cell. Valleys with a barrier of under 15 meV between them count as one. Where two bands cross, the interpolation can make the crossing look like a valley.", "The sums count the calculated bands' states within 1.2 eV of the band edges, with BoltzTraP2's limit on the Fermi function's argument (fd._FD_XMAX) set to 60. For the second set, our script finds the mean squared velocity at each energy in bins of 0.005 meV, on up to eight randomly shifted k-meshes.", "BoltzTraP2 interpolated the bands from 483 k-points that symmetry leaves distinct, and misses further points near the edges by about 1 meV. The crystal's lattice planes lie up to 8.7 Å apart, so each k-point near a band edge was put on a line of 12 across the zone, at right angles to those planes. As a check, the sums were repeated with lines of half as many, and with a Fourier series that is smoother from one line to the next, each time with other random shifts. That changes the given tables of Seebeck coefficients and conductivities by 3% or less, with a coefficient's size taken as at least 86 μV/K and at most 500.", "The highest power factor is sought among the dopings of 10¹⁷ to 10²¹ per cm³ that give the coefficient the carriers' own sign, and leave the Fermi level within 0.5 eV of the gap. At 600 and 900 K it is still rising at one of those limits.", "The remaining notes are on the crystal's structure and ground state.", "The crystal's relaxation began in space group Cc with 14 atoms in the primitive cell, and ended within 0.03 Å of the higher symmetry of space group P31c."]}, "run_times": {"this_property": ["r²SCAN+SOC single point with band energies, 3 runs (14 atoms, 48 k-points): from 16 s (bands at 46 k-points) to 31 s (bands at 80 k-points) on 16 vCPUs (Intel Xeon), summing to 64 s.", "r²SCAN+SOC single point with band energies, 2 runs (14 atoms, 48 k-points, bands at 166 k-points): 35 s to 2.3 min each on 16 vCPUs (Intel Xeon).", "BoltzTraP2, band interpolation and Boltzmann transport, 3 runs (14 atoms, 16 bands): from 40 s (321 irreducible k-points) to 52 s (483 irreducible k-points) on 4 vCPUs (AMD EPYC), summing to 2.2 min.", "BoltzTraP2, band interpolation and search for valleys (14 atoms, 16 bands, 157 irreducible k-points): 4 s on 4 vCPUs (AMD EPYC).", "Together these used 73 vCPU-minutes."]}}